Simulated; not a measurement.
{"formula": "TiV5(PO4)6", "space_group": "P1", "property": "orbital make-up of the electronic states", "method": {"name": "r²SCAN+U (U = 1.4 eV on Ti and 1 eV on V), with Löwdin's projections of the states", "program": "our DFT code", "known_error": "In our tests on eleven compounds of Cr to Ni, VASP's U, which acts on other orbitals than our DFT code's, gave the d states 1 to 9 points more of the valence edge, in one made the lowest empty state another band's, and moved the d states' centre up by up to 0.4 eV and the anion's p down by up to 0.6 in the five where those were compared, while another choice of orbitals often changes a share by 10 to 60% of itself."}, "notes": ["Our DFT code projects the states on free atoms' orbitals, made orthogonal by Löwdin's method, and our own script averages over energy, so counts and shares are approximate.", "A shell's centre is the mean energy of the middle 80% of its filled states, over all its element's atoms, and its marks are the means around their 10% and 90% points. Its count includes its share of the bonds, so a formally empty shell has one too.", "What a shell has below the lowest energy that is counted, as in the 2s bands of N, O and F, is left out, so its count can be short.", "Energies are from the valence-band top, and states are counted down to −12 eV. A shell may have gaps between its marks, so its centre is a mean and needn't be a level. Weight in a distant band can pull a mark far out, and the centre too.", "The U lowers the filled states of the shell that it acts on and raises the empty ones, so these figures depend on its size.", "The shares of the highest filled and the lowest empty state are means over any states that are degenerate with them. Those within 0.3 eV can differ, since a flatter band nearby can outweigh that state.", "The rest of the states lies in shells that aren't named, such as most elements' outer s, or in no orbital, as between the atoms. Most metals' empty p shells aren't projected on, so their neighbours' counts and shares take in part of that weight.", "The remaining notes are on the crystal's structure and ground state.", "In our tests on oxides, the gap in r²SCAN with a U missed measured ones by 0.5 eV on average, and was about as often too wide as too narrow.", "r²SCAN+U can choose the wrong magnetic order, or give one to a crystal that really has none.", "With a U, an order of the d orbitals can distort a crystal far more than it really does."], "caution": "The crystal's structure or ground state is in some doubt; see the notes after the results.", "structure": {"cell": {"a": 8.39, "b": 8.443, "c": 8.474, "alpha": 60.68, "beta": 61.01, "gamma": 61.14}, "sites": [["Ti", "1a", 0, 0, 0], ["V", "1a", 0.1453, 0.1417, 0.1455], ["V", "1a", 0.2886, 0.2832, 0.2855], ["V", "1a", 0.5004, 0.5026, 0.504], ["V", "1a", 0.6455, 0.6431, 0.6444], ["V", "1a", 0.7887, 0.7827, 0.7872], ["P", "1a", 0.0998, 0.6845, 0.3944], ["P", "1a", 0.1892, 0.6001, 0.8952], ["P", "1a", 0.3958, 0.099, 0.6871], ["P", "1a", 0.6, 0.8901, 0.1881], ["P", "1a", 0.6878, 0.3923, 0.1012], ["P", "1a", 0.8929, 0.1866, 0.6006], ["O", "1a", 0.0361, 0.6427, 0.8216], ["O", "1a", 0.0519, 0.2028, 0.404], ["O", "1a", 0.0799, 0.8872, 0.2366], ["O", "1a", 0.1388, 0.7587, 0.9674], ["O", "1a", 0.1416, 0.5315, 0.325], ["O", "1a", 0.2047, 0.4011, 0.0522], ["O", "1a", 0.2362, 0.0772, 0.888], ["O", "1a", 0.2537, 0.6487, 0.4641], ["O", "1a", 0.3269, 0.1393, 0.5326], ["O", "1a", 0.3893, 0.5931, 0.7387], ["O", "1a", 0.4018, 0.0464, 0.207], ["O", "1a", 0.4597, 0.2558, 0.6534], ["O", "1a", 0.5345, 0.321, 0.1381], ["O", "1a", 0.5555, 0.8987, 0.7027], ["O", "1a", 0.5931, 0.7312, 0.3876], ["O", "1a", 0.6436, 0.8199, 0.0354], ["O", "1a", 0.6516, 0.4537, 0.2577], ["O", "1a", 0.703, 0.553, 0.9003], ["O", "1a", 0.7357, 0.3853, 0.5928], ["O", "1a", 0.7603, 0.9624, 0.1406], ["O", "1a", 0.8224, 0.0318, 0.6431], ["O", "1a", 0.89, 0.2338, 0.0773], ["O", "1a", 0.8967, 0.6995, 0.553], ["O", "1a", 0.9654, 0.1361, 0.7605]], "relaxed_in": "r²SCAN+U (U = 1.4 eV on Ti and 1 eV on V)", "starting_structure": "a calculated one from the Materials Project"}, "values": {"filled_shells": {"Ti 3d": {"electrons_per_atom": 1.9, "centre_eV": -5.98, "lower_mark_eV": -9.3, "upper_mark_eV": -3.1}, "V 3d": {"electrons_per_atom": 3.1, "centre_eV": -2.29, "lower_mark_eV": -7.2, "upper_mark_eV": -0.2}, "P 3p": {"electrons_per_atom": 1.0, "centre_eV": -7.2, "lower_mark_eV": -8.4, "upper_mark_eV": -4.3}, "O 2p": {"electrons_per_atom": 5.0, "centre_eV": -4.98, "lower_mark_eV": -8.5, "upper_mark_eV": -2.5}}, "shares_within_0.3_eV_of_the_valence_band_top_percent": {"V 3d": 82, "O 2p": 15, "P 3p": 1, "the rest": 2}, "shares_within_0.3_eV_of_the_conduction_band_bottom_percent": {"V 3d": 81, "O 2p": 16, "Ti 3d": 1, "P 3p": 1, "the rest": 1}, "shares_of_the_highest_filled_state_percent": {"V 3d": 88, "O 2p": 10, "Ti 3d": 1, "the rest": 1}, "shares_of_the_lowest_empty_state_percent": {"V 3d": 82, "O 2p": 16, "P 3p": 1, "Ti 3d": 1, "the rest": 1}}, "ground_state": {"method": "r²SCAN+U", "program": "our DFT code", "energy_above_hull_meV_per_atom": 32, "magnetic_order": "antiferromagnetic", "kind_of_order_is_decided_in_this_method": false}, "notes_on_the_results": {"notes": ["The remaining notes are on the crystal's structure and ground state.", "The crystal's structure is within 0.1 Å of space group R3.", "The crystal's relaxation began in space group R3 with 36 atoms in the primitive cell, and didn't keep that symmetry.", "The magnetic order is undecided, since the lowest states are too close to rank with confidence.", "The electrons with a U may settle in several states, and this is the lowest that a search found in this cell."]}, "run_times": {"this_property": ["Our DFT code, r²SCAN+U single point with density of states (72 atoms, 60 k-points, 245-point k-mesh for the density of states, spin-polarised): 31 min on 16 vCPUs (AMD EPYC)."]}}